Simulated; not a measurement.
{"material": "amorphous MgTiO₃ on Si", "family": "amorphous insulators on silicon, germanium and other cubic channels", "design": {"channel": "Si", "host": "Mg", "guest": "Ti", "share": 0.5, "nitrogen": 0}, "what": "one periodic stack of amorphous MgTiO₃ and Si(001), with two interfaces", "formula": "Mg25Ti25O91Si88", "method": "A stack is periodic, with two abrupt interfaces on Si(001), and has no native oxide, interlayer, hydrogen or fixed charge. The insulator has just enough extra anions to take the electrons of the faces' cut bonds. The insulator was melted and quenched between the faces by the learned potential PET-MAD, with every mass set to 25 u, under restraints that keep the channel whole, its back bonds free of anions, the anions apart and the film unpolarised. Then r²SCAN relaxed it for up to about eight steps at one k-point, with the channel's inner planes held, and lined up the two sides by the potentials at their atoms. The insulator's edges are medians over 6 cells of the glass alone, which PET-MAD quenched and r²SCAN relaxed. They are from PBE0 with 1/ε∞ of exact exchange, in one snapshot of PET-MAD's zero-point and 300 K vibrations. The channel's edges are HSE06's at r²SCAN's lattice, with the valence edge raised as spin–orbit coupling raises r²SCAN's. The code is our DFT code, but for the channel's lattice and spin–orbit shift and the glass's ε∞, which are VASP's.", "check_against_measurements": {"summary": "This method failed its check, against internal photoemission from one group on 12 channels and photoemission from seven groups on silicon. Between channels, a change in the insulator's conduction edge over the channel's valence edge was 0.68 eV off (root mean square), where 0.5 was allowed and predicting no change gives 0.70. A change of insulator was 0.69 eV off for electrons, against 0.64, and 0.87 for holes, against 0.92. Without silica, both were about twice as far off as predicting no change. Against internal photoemission, the conduction edges of insulators other than silica lay 0.5 eV too low on silicon, on average, and 0.5 eV too high on germanium. Barriers for holes were 0.7 eV too high on average, and Al₂O₃'s and HfO₂'s on silicon 0.9 to 2.3 eV too high. Nine of the alloy channels weren't compared, SiGe among them. The channel's gap, which the barrier for electrons subtracts, is unchecked, as are the density, the permittivity and the bonds.", "properties": {}}, "caveats": ["The potential feels no long-range field, and it sets where the ions near the interface end up, and so the interface's dipole. Melting eight pairs again in r²SCAN moved their mean barriers by up to 0.7 eV, and the standard errors leave that out.", "A stack has a gap if r²SCAN gives it over 0.3 eV at its one k-point. The others are averaged in, and the mean is unsound if they are the majority.", "By our own rule, a cell is partly crystallised if its cations' strongest Bragg peak is over half a perfect crystal's. Glassy ones have 0.15 to 0.4 of it, and some lie between.", "The hybrid's gaps of these glasses can miss those of real films by about 2 eV either way. Silica's is 9.9 eV against a measured 8.9 (Afanas'ev and Stesmans, 2000)."], "against_photoemission": "This very pair wasn't compared. In the check's MgO on Si, the insulator's conduction edge over the channel's valence edge is 0.80 eV below one group's measured value, and the barrier for holes is 0.31 eV above what follows from that group's gap of the insulator. In the check's TiO₂ on Si, the barrier for holes is 1.13 eV above one group's measured value. This design may miss by another amount.", "this_stack": {"electron_barrier_ev": 0.315, "hole_barrier_ev": 3.805, "r2scan_gap_at_one_k_point_ev": 0.066}, "mean_of_all_stacks": {"electron_barrier_ev": 0.495, "hole_barrier_ev": 3.624, "percent_with_a_gap": 60.0}, "partly_crystallised": false, "strongest_bragg_peak_of_the_cations": 0.168, "mean_atom_of_the_channel_faces": {"bonds_to_insulator_anions": 2.062, "bonds_to_insulator_cations": 0.062, "bonds_along_the_face": 0.0, "share_with_under_four_bonds": 0.0}, "largest_force_left_ev_angstrom": 0.073, "quench_ps": 14.4, "structure_from_learned_potential": {"lattice_angstrom": [[10.88, 0.0, 0.0], [0.0, 10.88, 0.0], [0.0, 0.0, 30.853]], "sites_fractional": [["Si", 0.9866, 0.9833, 0.4425], ["Si", 0.2867, 0.2849, 0.4382], ["Si", 0.0325, 0.5121, 0.4367], ["Si", 0.2397, 0.7194, 0.4393], ["Si", 0.5068, 0.0229, 0.4403], ["Si", 0.7167, 0.2297, 0.4403], ["Si", 0.5025, 0.4801, 0.4369], ["Si", 0.7745, 0.7779, 0.4469], ["Si", 0.1357, 0.3752, 0.3932], ["Si", 0.3772, 0.1311, 0.3937], ["Si", 0.1278, 0.8713, 0.3986], ["Si", 0.3856, 0.6229, 0.3957], ["Si", 0.6275, 0.3675, 0.3913], ["Si", 0.8739, 0.1254, 0.4003], ["Si", 0.6262, 0.8771, 0.4009], ["Si", 0.8757, 0.6267, 0.4014], ["Si", 0.9995, 0.2481, 0.3541], ["Si", 0.2488, 0.9994, 0.3533], ["Si", 0.9992, 0.749, 0.354], ["Si", 0.2569, 0.5035, 0.3508], ["Si", 0.4994, 0.25, 0.349], ["Si", 0.7505, 0.0008, 0.3543], ["Si", 0.5055, 0.7542, 0.3537], ["Si", 0.7545, 0.5033, 0.3537], ["Si", 0.125, 0.125, 0.3085], ["Si", 0.375, 0.375, 0.3085], ["Si", 0.125, 0.625, 0.3085], ["Si", 0.375, 0.875, 0.3085], ["Si", 0.625, 0.125, 0.3085], ["Si", 0.875, 0.375, 0.3085], ["Si", 0.625, 0.625, 0.3085], ["Si", 0.875, 0.875, 0.3085], ["Si", 0.0, 0.0, 0.2645], ["Si", 0.25, 0.25, 0.2645], ["Si", 0.0, 0.5, 0.2645], ["Si", 0.25, 0.75, 0.2645], ["Si", 0.5, 0.0, 0.2645], ["Si", 0.75, 0.25, 0.2645], ["Si", 0.5, 0.5, 0.2645], ["Si", 0.75, 0.75, 0.2645], ["Si", 0.125, 0.375, 0.2204], ["Si", 0.375, 0.125, 0.2204], ["Si", 0.125, 0.875, 0.2204], ["Si", 0.375, 0.625, 0.2204], ["Si", 0.625, 0.375, 0.2204], ["Si", 0.875, 0.125, 0.2204], ["Si", 0.625, 0.875, 0.2204], ["Si", 0.875, 0.625, 0.2204], ["Si", 0.0, 0.25, 0.1763], ["Si", 0.25, 0.0, 0.1763], ["Si", 0.0, 0.75, 0.1763], ["Si", 0.25, 0.5, 0.1763], ["Si", 0.5, 0.25, 0.1763], ["Si", 0.75, 0.0, 0.1763], ["Si", 0.5, 0.75, 0.1763], ["Si", 0.75, 0.5, 0.1763], ["Si", 0.125, 0.125, 0.1322], ["Si", 0.375, 0.375, 0.1322], ["Si", 0.125, 0.625, 0.1322], ["Si", 0.375, 0.875, 0.1322], ["Si", 0.625, 0.125, 0.1322], ["Si", 0.875, 0.375, 0.1322], ["Si", 0.625, 0.625, 0.1322], ["Si", 0.875, 0.875, 0.1322], ["Si", 0.9974, 0.0013, 0.0852], ["Si", 0.2465, 0.2561, 0.089], ["Si", 0.9912, 0.5054, 0.0871], ["Si", 0.2489, 0.7525, 0.0855], ["Si", 0.4985, 0.9985, 0.0893], ["Si", 0.7559, 0.2521, 0.0857], ["Si", 0.4948, 0.5021, 0.0874], ["Si", 0.7498, 0.7524, 0.0864], ["Si", 0.1166, 0.3785, 0.0468], ["Si", 0.3781, 0.1308, 0.0479], ["Si", 0.1252, 0.8805, 0.0394], ["Si", 0.3668, 0.6196, 0.0399], ["Si", 0.6304, 0.3861, 0.0445], ["Si", 0.8784, 0.127, 0.0368], ["Si", 0.6168, 0.8744, 0.0434], ["Si", 0.8691, 0.6296, 0.0385], ["Si", 0.0089, 0.1849, 0.9743], ["Si", 0.2351, 0.0415, 0.0018], ["Si", 0.0215, 0.7299, 0.995], ["Si", 0.2135, 0.5082, 0.9977], ["Si", 0.5228, 0.2375, 0.0065], ["Si", 0.7183, 0.0171, 0.9987], ["Si", 0.5087, 0.7345, 0.9974], ["Si", 0.7165, 0.5283, 0.9934], ["O", 0.9456, 0.4069, 0.8685], ["Mg", 0.8341, 0.262, 0.6781], ["O", 0.7603, 0.5741, 0.6652], ["Ti", 0.6797, 0.7217, 0.5516], ["O", 0.1223, 0.575, 0.878], ["O", 0.5648, 0.1088, 0.6376], ["Mg", 0.0587, 0.7676, 0.6924], ["Ti", 0.5855, 0.1169, 0.6948], ["O", 0.3179, 0.1982, 0.793], ["O", 0.619, 0.1299, 0.9853], ["O", 0.2961, 0.0218, 0.6654], ["O", 0.8417, 0.4331, 0.5489], ["O", 0.9782, 0.1609, 0.6613], ["O", 0.6996, 0.8751, 0.6596], ["O", 0.41, 0.5373, 0.8824], ["O", 0.9833, 0.7793, 0.9467], ["Mg", 0.239, 0.605, 0.5264], ["O", 0.2885, 0.0005, 0.9538], ["Mg", 0.799, 0.9348, 0.715], ["Mg", 0.5487, 0.2607, 0.6046], ["O", 0.7222, 0.7367, 0.4942], ["Mg", 0.1024, 0.0711, 0.8828], ["Ti", 0.3968, 0.7438, 0.6048], ["O", 0.508, 0.7323, 0.5606], ["Ti", 0.3816, 0.9128, 0.9174], ["O", 0.2953, 0.6097, 0.6356], ["O", 0.9293, 0.898, 0.6733], ["O", 0.0771, 0.4495, 0.7946], ["O", 0.5534, 0.0965, 0.8116], ["O", 0.6069, 0.3433, 0.8052], ["O", 0.3233, 0.4595, 0.558], ["O", 0.0184, 0.6229, 0.6546], ["O", 0.3161, 0.9648, 0.7629], ["O", 0.1511, 0.1639, 0.9907], ["O", 0.195, 0.3548, 0.6372], ["Mg", 0.5698, 0.9398, 0.6196], ["O", 0.479, 0.7127, 0.7375], ["Mg", 0.4427, 0.3822, 0.7446], ["Ti", 0.3697, 0.6488, 0.6962], ["Ti", 0.0003, 0.4203, 0.5373], ["O", 0.4762, 0.282, 0.9591], ["Ti", 0.919, 0.9817, 0.8234], ["O", 0.2331, 0.0038, 0.5447], ["Mg", 0.5686, 0.1631, 0.9218], ["O", 0.298, 0.7445, 0.4862], ["Ti", 0.8463, 0.7343, 0.7831], ["O", 0.2658, 0.7391, 0.5692], ["O", 0.8251, 0.5419, 0.7969], ["Ti", 0.32, 0.4452, 0.6171], ["Mg", 0.3051, 0.8699, 0.8191], ["O", 0.4384, 0.2923, 0.8735], ["O", 0.4128, 0.9232, 0.5895], ["O", 0.752, 0.4662, 0.9488], ["O", 0.1279, 0.851, 0.6342], ["O", 0.5139, 0.9993, 0.8987], ["Ti", 0.9128, 0.5444, 0.6897], ["O", 0.5211, 0.6106, 0.6586], ["O", 0.9683, 0.7038, 0.8294], ["Mg", 0.4001, 0.4033, 0.9261], ["Mg", 0.3611, 0.8653, 0.5285], ["O", 0.5849, 0.5121, 0.4791], ["Mg", 0.0482, 0.7509, 0.888], ["O", 0.4798, 0.2137, 0.7285], ["O", 0.5123, 0.9848, 0.7211], ["O", 0.6139, 0.124, 0.4543], ["Mg", 0.8335, 0.3491, 0.9161], ["O", 0.7029, 0.2432, 0.8863], ["O", 0.0823, 0.5549, 0.5572], ["Ti", 0.981, 0.5333, 0.8312], ["Ti", 0.2784, 0.6376, 0.8672], ["O", 0.0014, 0.4281, 0.4785], ["Mg", 0.615, 0.7402, 0.6898], ["Mg", 0.1033, 0.4016, 0.9114], ["Ti", 0.3102, 0.1965, 0.8511], ["O", 0.1641, 0.2603, 0.8699], ["O", 0.9055, 0.8975, 0.7705], ["O", 0.693, 0.3389, 0.6411], ["Mg", 0.8155, 0.521, 0.6042], ["O", 0.0332, 0.2676, 0.5626], ["O", 0.5661, 0.5812, 0.8126], ["Ti", 0.0427, 0.9907, 0.6392], ["O", 0.2673, 0.7975, 0.8858], ["Mg", 0.0564, 0.0758, 0.549], ["Ti", 0.751, 0.412, 0.7702], ["Ti", 0.6111, 0.4643, 0.6681], ["Ti", 0.3459, 0.9131, 0.7028], ["Mg", 0.6145, 0.9406, 0.8471], ["O", 0.938, 0.398, 0.6402], ["O", 0.7516, 0.9619, 0.9523], ["O", 0.8833, 0.8796, 0.4562], ["O", 0.0201, 0.1073, 0.8214], ["Ti", 0.5766, 0.732, 0.7891], ["O", 0.7688, 0.0432, 0.8375], ["O", 0.2592, 0.2305, 0.4863], ["O", 0.8323, 0.7103, 0.5902], ["O", 0.7501, 0.3154, 0.481], ["O", 0.4633, 0.3882, 0.6407], ["O", 0.4141, 0.9801, 0.4789], ["Ti", 0.0515, 0.2761, 0.6251], ["O", 0.7452, 0.1171, 0.7086], ["O", 0.484, 0.8388, 0.82], ["Mg", 0.3829, 0.308, 0.5285], ["O", 0.3656, 0.434, 0.8005], ["O", 0.245, 0.4446, 0.9507], ["Ti", 0.822, 0.8602, 0.6152], ["O", 0.1398, 0.1112, 0.6086], ["O", 0.4393, 0.8175, 0.6611], ["O", 0.3911, 0.3873, 0.4551], ["O", 0.612, 0.4378, 0.7266], ["O", 0.1205, 0.6203, 0.983], ["O", 0.8543, 0.3981, 0.7232], ["O", 0.38, 0.1955, 0.5805], ["O", 0.8255, 0.2772, 0.7998], ["O", 0.9862, 0.3146, 0.9498], ["Ti", 0.3039, 0.0598, 0.5975], ["O", 0.2649, 0.6784, 0.8114], ["Ti", 0.6938, 0.2048, 0.8303], ["Mg", 0.2442, 0.055, 0.4858], ["O", 0.7127, 0.7584, 0.7431], ["O", 0.9986, 0.0843, 0.9351], ["Mg", 0.0143, 0.2844, 0.8223], ["O", 0.0588, 0.0409, 0.4836], ["O", 0.945, 0.6626, 0.7327], ["O", 0.2431, 0.7656, 0.7088], ["O", 0.3226, 0.5067, 0.7204], ["O", 0.9921, 0.9175, 0.8726], ["O", 0.6651, 0.5578, 0.5644], ["Mg", 0.1244, 0.6786, 0.6068], ["Mg", 0.9082, 0.9343, 0.9314], ["O", 0.7234, 0.7901, 0.8219], ["O", 0.138, 0.6112, 0.4544], ["O", 0.2794, 0.0305, 0.862], ["Mg", 0.2302, 0.5313, 0.7751], ["O", 0.4491, 0.8005, 0.9541], ["O", 0.61, 0.6322, 0.9813], ["Ti", 0.488, 0.4453, 0.836], ["Ti", 0.6741, 0.4237, 0.5216], ["Ti", 0.4331, 0.0914, 0.77], ["O", 0.9408, 0.9737, 0.5911], ["O", 0.5652, 0.3223, 0.5437], ["O", 0.6959, 0.8896, 0.5761]]}, "structure_after_r2scan": {"lattice_angstrom": [[10.88, 0.0, 0.0], [0.0, 10.88, 0.0], [0.0, 0.0, 30.853]], "sites_fractional": [["Si", 0.9815, 0.9793, 0.4432], ["Si", 0.2829, 0.2839, 0.439], ["Si", 0.0292, 0.5104, 0.4378], ["Si", 0.2366, 0.7151, 0.4398], ["Si", 0.5045, 0.0238, 0.4413], ["Si", 0.7145, 0.2258, 0.4415], ["Si", 0.5001, 0.4768, 0.4385], ["Si", 0.7711, 0.7779, 0.4466], ["Si", 0.1333, 0.3753, 0.394], ["Si", 0.3753, 0.1308, 0.3945], ["Si", 0.1252, 0.8689, 0.3997], ["Si", 0.384, 0.6205, 0.3967], ["Si", 0.6266, 0.3661, 0.3929], ["Si", 0.872, 0.1233, 0.4011], ["Si", 0.6232, 0.8774, 0.4015], ["Si", 0.8738, 0.6261, 0.4023], ["Si", 0.9982, 0.2469, 0.3543], ["Si", 0.2474, 0.9978, 0.3538], ["Si", 0.9978, 0.7474, 0.354], ["Si", 0.2559, 0.5018, 0.351], ["Si", 0.4988, 0.2499, 0.3495], ["Si", 0.7488, 0.9999, 0.3544], ["Si", 0.5039, 0.7528, 0.3539], ["Si", 0.7531, 0.5018, 0.3539], ["Si", 0.125, 0.125, 0.3085], ["Si", 0.375, 0.375, 0.3085], ["Si", 0.125, 0.625, 0.3085], ["Si", 0.375, 0.875, 0.3085], ["Si", 0.625, 0.125, 0.3085], ["Si", 0.875, 0.375, 0.3085], ["Si", 0.625, 0.625, 0.3085], ["Si", 0.875, 0.875, 0.3085], ["Si", 0.0, 0.0, 0.2645], ["Si", 0.25, 0.25, 0.2645], ["Si", 0.0, 0.5, 0.2645], ["Si", 0.25, 0.75, 0.2645], ["Si", 0.5, 0.0, 0.2645], ["Si", 0.75, 0.25, 0.2645], ["Si", 0.5, 0.5, 0.2645], ["Si", 0.75, 0.75, 0.2645], ["Si", 0.125, 0.375, 0.2204], ["Si", 0.375, 0.125, 0.2204], ["Si", 0.125, 0.875, 0.2204], ["Si", 0.375, 0.625, 0.2204], ["Si", 0.625, 0.375, 0.2204], ["Si", 0.875, 0.125, 0.2204], ["Si", 0.625, 0.875, 0.2204], ["Si", 0.875, 0.625, 0.2204], ["Si", 0.0, 0.25, 0.1763], ["Si", 0.25, 0.0, 0.1763], ["Si", 0.0, 0.75, 0.1763], ["Si", 0.25, 0.5, 0.1763], ["Si", 0.5, 0.25, 0.1763], ["Si", 0.75, 0.0, 0.1763], ["Si", 0.5, 0.75, 0.1763], ["Si", 0.75, 0.5, 0.1763], ["Si", 0.125, 0.125, 0.1322], ["Si", 0.375, 0.375, 0.1322], ["Si", 0.125, 0.625, 0.1322], ["Si", 0.375, 0.875, 0.1322], ["Si", 0.625, 0.125, 0.1322], ["Si", 0.875, 0.375, 0.1322], ["Si", 0.625, 0.625, 0.1322], ["Si", 0.875, 0.875, 0.1322], ["Si", 0.9984, 0.0003, 0.0856], ["Si", 0.244, 0.2576, 0.0893], ["Si", 0.9943, 0.5044, 0.088], ["Si", 0.2501, 0.7499, 0.086], ["Si", 0.4987, 0.9983, 0.0901], ["Si", 0.7577, 0.2499, 0.0861], ["Si", 0.4961, 0.5004, 0.0881], ["Si", 0.7499, 0.7516, 0.0873], ["Si", 0.1031, 0.3656, 0.0462], ["Si", 0.3768, 0.1302, 0.0495], ["Si", 0.1257, 0.8776, 0.0403], ["Si", 0.3645, 0.6128, 0.0408], ["Si", 0.6312, 0.3827, 0.0459], ["Si", 0.8786, 0.124, 0.0373], ["Si", 0.616, 0.8725, 0.0451], ["Si", 0.87, 0.6276, 0.0405], ["Si", 0.0096, 0.181, 0.9765], ["Si", 0.2371, 0.0367, 0.0035], ["Si", 0.0201, 0.7276, 0.997], ["Si", 0.2064, 0.5008, 0.0008], ["Si", 0.5226, 0.2343, 0.0085], ["Si", 0.7185, 0.013, 0.0007], ["Si", 0.5102, 0.7282, 0.0018], ["Si", 0.72, 0.5249, 0.9965], ["O", 0.9385, 0.4025, 0.8704], ["Mg", 0.8413, 0.2422, 0.6852], ["O", 0.7534, 0.542, 0.6626], ["Ti", 0.6745, 0.7172, 0.5508], ["O", 0.1187, 0.5738, 0.8802], ["O", 0.5559, 0.0892, 0.6343], ["Mg", 0.0484, 0.7522, 0.6906], ["Ti", 0.5967, 0.127, 0.6894], ["O", 0.3321, 0.2024, 0.7885], ["O", 0.6175, 0.1257, 0.9878], ["O", 0.2941, 0.0076, 0.6651], ["O", 0.8376, 0.4154, 0.5544], ["O", 0.9869, 0.1459, 0.666], ["O", 0.6946, 0.8578, 0.6595], ["O", 0.4048, 0.533, 0.8865], ["O", 0.9816, 0.7762, 0.9485], ["Mg", 0.2251, 0.5971, 0.5238], ["O", 0.2928, 0.995, 0.9555], ["Mg", 0.7912, 0.9172, 0.7156], ["Mg", 0.5398, 0.2454, 0.6046], ["O", 0.7139, 0.7347, 0.4938], ["Mg", 0.1011, 0.071, 0.8823], ["Ti", 0.3782, 0.74, 0.6033], ["O", 0.5023, 0.715, 0.5666], ["Ti", 0.3857, 0.902, 0.9207], ["O", 0.2955, 0.5982, 0.6362], ["O", 0.9245, 0.8881, 0.6741], ["O", 0.0677, 0.4465, 0.7963], ["O", 0.5566, 0.0854, 0.8102], ["O", 0.5979, 0.3369, 0.8105], ["O", 0.3142, 0.4548, 0.5567], ["O", 0.0009, 0.6083, 0.6515], ["O", 0.3186, 0.9611, 0.7623], ["O", 0.1532, 0.1579, 0.9918], ["O", 0.1953, 0.3454, 0.6383], ["Mg", 0.5565, 0.9197, 0.6212], ["O", 0.4583, 0.7235, 0.7405], ["Mg", 0.4238, 0.3611, 0.7517], ["Ti", 0.3588, 0.6346, 0.6989], ["Ti", 0.9927, 0.4057, 0.5377], ["O", 0.4748, 0.2796, 0.9613], ["Ti", 0.916, 0.9749, 0.8242], ["O", 0.2272, 0.0017, 0.5437], ["Mg", 0.5607, 0.1572, 0.9236], ["O", 0.2975, 0.7404, 0.4866], ["Ti", 0.835, 0.7247, 0.7847], ["O", 0.249, 0.7295, 0.5675], ["O", 0.8128, 0.5349, 0.8], ["Ti", 0.3189, 0.4359, 0.615], ["Mg", 0.3026, 0.8714, 0.8195], ["O", 0.429, 0.2838, 0.8759], ["O", 0.4017, 0.9146, 0.588], ["O", 0.7566, 0.4656, 0.9515], ["O", 0.1201, 0.8367, 0.6339], ["O", 0.5129, 0.9923, 0.9003], ["Ti", 0.9051, 0.5238, 0.6903], ["O", 0.515, 0.5888, 0.6738], ["O", 0.9584, 0.6981, 0.8315], ["Mg", 0.3885, 0.394, 0.9284], ["Mg", 0.3502, 0.8659, 0.5267], ["O", 0.5799, 0.5064, 0.4821], ["Mg", 0.0387, 0.7438, 0.8891], ["O", 0.4868, 0.2099, 0.7263], ["O", 0.5118, 0.9842, 0.7173], ["O", 0.6103, 0.1236, 0.4578], ["Mg", 0.8287, 0.3428, 0.9184], ["O", 0.6975, 0.2353, 0.8893], ["O", 0.0694, 0.541, 0.5591], ["Ti", 0.9682, 0.528, 0.8323], ["Ti", 0.2744, 0.6355, 0.8691], ["O", 0.9925, 0.4252, 0.4793], ["Mg", 0.5948, 0.7411, 0.6928], ["Mg", 0.0969, 0.3984, 0.9121], ["Ti", 0.305, 0.199, 0.8468], ["O", 0.1586, 0.2608, 0.868], ["O", 0.8976, 0.8861, 0.7722], ["O", 0.6678, 0.285, 0.6616], ["Mg", 0.8322, 0.5355, 0.6027], ["O", 0.0294, 0.257, 0.5655], ["O", 0.5537, 0.5771, 0.8142], ["Ti", 0.0376, 0.9792, 0.6402], ["O", 0.2712, 0.7946, 0.8884], ["Mg", 0.0511, 0.0711, 0.5491], ["Ti", 0.7385, 0.4036, 0.7735], ["Ti", 0.6087, 0.447, 0.6744], ["Ti", 0.3467, 0.9024, 0.7032], ["Mg", 0.6126, 0.9324, 0.8488], ["O", 0.9358, 0.3757, 0.6464], ["O", 0.7517, 0.9584, 0.9541], ["O", 0.879, 0.8776, 0.4597], ["O", 0.0146, 0.1029, 0.8215], ["Ti", 0.5645, 0.728, 0.79], ["O", 0.768, 0.0341, 0.8419], ["O", 0.251, 0.2304, 0.4873], ["O", 0.8339, 0.714, 0.5882], ["O", 0.7497, 0.3087, 0.4835], ["O", 0.4685, 0.3887, 0.636], ["O", 0.4106, 0.9821, 0.4802], ["Ti", 0.0528, 0.2631, 0.6276], ["O", 0.7478, 0.0945, 0.7102], ["O", 0.4787, 0.8333, 0.8235], ["Mg", 0.3815, 0.306, 0.527], ["O", 0.3501, 0.4324, 0.8074], ["O", 0.2355, 0.4377, 0.9532], ["Ti", 0.812, 0.86, 0.6141], ["O", 0.1366, 0.0995, 0.6097], ["O", 0.4373, 0.8031, 0.6596], ["O", 0.3894, 0.3833, 0.4576], ["O", 0.6004, 0.4323, 0.7335], ["O", 0.1181, 0.6171, 0.9861], ["O", 0.8474, 0.3872, 0.7273], ["O", 0.3706, 0.1945, 0.5806], ["O", 0.8169, 0.2688, 0.8027], ["O", 0.9832, 0.3084, 0.9507], ["Ti", 0.2986, 0.0546, 0.5965], ["O", 0.2569, 0.6799, 0.8138], ["Ti", 0.6887, 0.1955, 0.8331], ["Mg", 0.2367, 0.055, 0.4837], ["O", 0.6997, 0.7522, 0.7442], ["O", 0.0031, 0.0798, 0.9365], ["Mg", 0.007, 0.2808, 0.8232], ["O", 0.0515, 0.0383, 0.4849], ["O", 0.9341, 0.6461, 0.7317], ["O", 0.2342, 0.7563, 0.7081], ["O", 0.3121, 0.4966, 0.7255], ["O", 0.9924, 0.913, 0.8731], ["O", 0.6739, 0.5562, 0.5645], ["Mg", 0.1118, 0.6686, 0.6054], ["Mg", 0.9085, 0.9331, 0.9323], ["O", 0.7145, 0.7806, 0.823], ["O", 0.136, 0.6063, 0.4584], ["O", 0.2744, 0.0357, 0.8584], ["Mg", 0.2199, 0.5311, 0.7789], ["O", 0.4523, 0.7928, 0.9575], ["O", 0.6139, 0.6295, 0.9856], ["Ti", 0.4801, 0.4434, 0.8397], ["Ti", 0.6728, 0.4162, 0.5228], ["Ti", 0.4433, 0.0823, 0.7658], ["O", 0.9328, 0.9731, 0.5924], ["O", 0.5632, 0.3175, 0.5462], ["O", 0.6833, 0.8828, 0.5761]]}, "definitions": "The barrier for holes is the channel's valence edge less the insulator's, and that for electrons is the insulator's conduction edge less the channel's. By our own rule, the glass's valence edge passes over one filled level for every 20 anions, which in oxides usually puts it 0.2 to 0.7 eV under the highest, and with nitrogen can put it further. Its conduction edge passes over up to as many empty levels that are spread over fewer than ten atoms.", "run_times": ["r²SCAN and HSE06 on the channel's crystal in our DFT code (8 atoms): 26 s on 16 vCPUs (Intel Xeon).", "melt, quench and vibrations of the glass with PET-MAD, 6 runs (115 atoms): 2,374 to 3,459 s each on 4 vCPUs (AMD EPYC).", "r²SCAN relaxation of the glass in our DFT code, 6 runs (115 atoms): 113 to 442 s each on 16 vCPUs (AMD EPYC, Intel Xeon).", "levels of the glass in our DFT code, once with HSE06 and twice with dielectric-dependent PBE0, 6 runs (115 atoms): 313 to 863 s each on 16 vCPUs (AMD EPYC, Intel Xeon).", "melt and quench of the insulator on the channel with PET-MAD, 10 runs (229 atoms): 734 to 1,355 s each on 16 vCPUs (AMD EPYC, Intel Xeon).", "r²SCAN relaxation of the stack in our DFT code, 10 runs (229 atoms): 130 to 315 s each on 16 vCPUs (AMD EPYC, Intel Xeon)."]}